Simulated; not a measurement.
{"formula": "Sc3Ge2", "space_group": "R-3", "property": "orbital make-up of the electronic states", "method": {"name": "r²SCAN, with Löwdin's projections of the states", "program": "our DFT code", "known_error": "In our tests on 61 crystals, our DFT code and VASP agreed within 0.05 eV on a centre and 1 point on a share nine times in ten, but another choice of orbitals often changes a share by 10 to 60% of itself, and typically moves a centre by 0.1 eV, or by 0.3 for an early metal's d and 0.7 for a metal's p."}, "notes": ["Our DFT code projects the states on free atoms' orbitals, made orthogonal by Löwdin's method, and our own script averages over energy, so counts and shares are approximate.", "A shell's centre is the mean energy of the middle 80% of its filled states, over all its element's atoms, and its marks are the means around their 10% and 90% points. Its count includes its share of the bonds, so a formally empty shell has one too.", "Energies are from the Fermi level, and states are counted down to −17 eV. A shell may have gaps between its marks, so its centre is a mean and needn't be a level. Weight in a distant band can pull a mark far out, and the centre too.", "Densities of states are of both spins, and are converged to about 5%, except beside narrow peaks and in dips. Those at the Fermi level are averaged over about 0.1 eV, so beside a steep edge they take in its tail.", "The rest of the states lies in shells that aren't named, such as most elements' outer s, or in no orbital, as between the atoms. Most metals' empty p shells aren't projected on, so their neighbours' counts and shares take in part of that weight.", "The d shell of Sc is wide enough to take in part of the neighbours' states, so its weight in the filled states and at the Fermi level can be too high."], "values": {"filled_shells": {"Sc 3d": {"electrons_per_atom": 1.8, "centre_eV": -1.77, "lower_mark_eV": -5.7, "upper_mark_eV": -0.3}, "Ge 4s": {"electrons_per_atom": 1.4, "centre_eV": -8.62, "lower_mark_eV": -9.6, "upper_mark_eV": -6.6}, "Ge 4p": {"electrons_per_atom": 3.4, "centre_eV": -2.43, "lower_mark_eV": -4.0, "upper_mark_eV": -1.0}}, "states_at_the_fermi_level_per_eV_per_atom": 0.58, "mean_states_per_eV_per_atom_in_ranges_from_the_fermi_level": {"−1.5 to 0 eV": 0.54, "−0.3 to 0 eV": 0.37, "0 to 0.3 eV": 0.84, "0 to 1.5 eV": 0.81}, "shares_at_the_fermi_level_percent": {"Sc 3d": 87, "Ge 4p": 5, "the rest": 8}, "states_at_the_fermi_level_per_eV_per_atom_of_its_element": {"Sc 3d": 0.84, "Ge 4s": 0.005, "Ge 4p": 0.07}}, "structure": {"cell": {"a": 8.046, "c": 16.791}, "sites": [["Sc", "3a", 0, 0, 0], ["Sc", "6c", 0, 0, 0.1808], ["Sc", "18f", 0.0011, 0.2581, 0.4129], ["Ge", "18f", 0.0116, 0.3925, 0.579]], "relaxed_in": "r²SCAN", "starting_structure": "a calculated one from the Open Quantum Materials Database"}, "ground_state": {"method": "r²SCAN", "program": "our DFT code", "energy_above_hull_meV_per_atom": 76, "magnetic_order": "none"}, "notes_on_the_results": {"notes": ["Within 1.5 eV of the Fermi level the density of states, per eV and atom and averaged over about 0.1 eV, is highest (1.09) at +0.50 eV. Unaveraged, it is under 0.002, as in a gap or a very light band, from about −1.29 to −0.99 eV."]}, "run_times": {"this_property": ["Our DFT code, r²SCAN single point with density of states (15 atoms, 6×6×6 k-mesh, 10×10×10 k-mesh for the density of states): 51 s on 16 vCPUs (AMD EPYC)."]}}